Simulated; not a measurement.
{"formula": "RbPbCoCl5", "space_group": "C2/c", "property": "band gap", "method": {"name": "HSE06, without phonons or spin–orbit coupling, but for the values that name the coupling", "program": "dft", "known_error": "In our tests on 44 magnetic insulators of 3d metals, HSE06 missed the measured gap, mostly an edge of absorption, by 0.7 eV on average, and was usually too wide."}, "notes": ["Excitations within a partly filled d shell can absorb light far below this gap.", "That is with the moments along c, and is only an estimate, since a magnet's band edges may be other states in the two methods.", "Coordinates of k are in the reciprocal axes of the conventional cell.", "The remaining notes are on the crystal's structure and ground state.", "r²SCAN+U+rVV10 can choose the wrong magnetic order, or give one to a crystal that really has none."], "values": {"band_gap_eV": 4.01, "gap_type": "direct", "valence_top_at": "zone-boundary point k = (0, 1, 0)", "conduction_bottom_at": "zone-boundary point k = (0, 1, 0)", "least_direct_gap_eV": 4.01, "band_gap_with_spin_orbit_eV": 3.86, "sizes_of_the_largest_moments_within_atomic_spheres_μB": {"Co": 2.61}}, "structure": {"cell": {"a": 9.009, "b": 12.363, "c": 9.739, "beta": 113.53}, "sites": [["Rb", "4e", 0, 0.3589, 0.25], ["Pb", "4a", 0, 0, 0], ["Co", "4e", 0, 0.6858, 0.25], ["Cl", "4e", 0, 0.1057, 0.25], ["Cl", "8f", 0.124, 0.211, 0.6333], ["Cl", "8f", 0.1703, 0.4216, 0.9403]], "relaxed_in": "r²SCAN+U+rVV10 (U = 2.3 eV on Co)", "starting_structure": "a calculated one from the Alexandria database"}, "ground_state": {"method": "r²SCAN+U+rVV10", "program": "dft", "energy_above_hull_meV_per_atom": 69, "band_gap_eV": 3.13, "band_gap_with_spin_orbit_eV": 2.98, "magnetic_order": "antiferromagnetic"}, "notes_on_the_results": {"notes": ["The gap with spin–orbit coupling is HSE06's, less the 0.15 eV that the coupling takes from the gap in r²SCAN+U+rVV10 on this structure."]}, "run_times": {"this_property": ["HSE06 single point with band energies (16 atoms, 18 k-points, bands at 4 k-points, spin-polarised): 50 s on 16 vCPUs (Intel Xeon)."]}}